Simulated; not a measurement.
{"formula": "C32H36N2O4S2", "space_group": "P-1", "property": "band gap", "method": {"name": "HSE06, without phonons or spin–orbit coupling, but for the values that name the coupling", "program": "dft", "known_error": ""}, "notes": ["Coordinates of k are in the reciprocal axes of the conventional cell."], "structure": {"cell": {"a": 8.405, "b": 9.044, "c": 10.09, "alpha": 105.46, "beta": 104.25, "gamma": 99.95}, "sites": [["C", "2i", 0.0001, 0.2597, 0.2353], ["C", "2i", 0.0208, 0.242, 0.5557], ["C", "2i", 0.0581, 0.1597, 0.6544], ["C", "2i", 0.0669, 0.9033, 0.2944], ["C", "2i", 0.0688, 0.6115, 0.8139], ["C", "2i", 0.1438, 0.7383, 0.4878], ["C", "2i", 0.1473, 0.3265, 0.3705], ["C", "2i", 0.1533, 0.3129, 0.5051], ["C", "2i", 0.1887, 0.6754, 0.9677], ["C", "2i", 0.2311, 0.8845, 0.3392], ["C", "2i", 0.268, 0.8003, 0.4353], ["C", "2i", 0.2631, 0.5486, 0.014], ["C", "2i", 0.351, 0.1805, 0.0443], ["C", "2i", 0.3675, 0.9494, 0.2857], ["C", "2i", 0.4155, 0.4552, 0.4873], ["C", "2i", 0.4466, 0.1234, 0.1597], ["H", "2i", 0.0378, 0.4829, 0.1944], ["H", "2i", 0.0382, 0.9672, 0.2187], ["H", "2i", 0.0444, 0.1917, 0.1507], ["H", "2i", 0.101, 0.8229, 0.7506], ["H", "2i", 0.1339, 0.5568, 0.7401], ["H", "2i", 0.1193, 0.724, 0.0406], ["H", "2i", 0.1718, 0.6687, 0.559], ["H", "2i", 0.1848, 0.1424, 0.6877], ["H", "2i", 0.1615, 0.4469, 0], ["H", "2i", 0.2522, 0.082, 0.9606], ["H", "2i", 0.293, 0.2717, 0.0913], ["H", "2i", 0.2906, 0.7756, 0.9779], ["H", "2i", 0.3413, 0.5928, 0.1272], ["H", "2i", 0.3413, 0.5049, 0.948], ["H", "2i", 0.3947, 0.7835, 0.4668], ["H", "2i", 0.4367, 0.2311, 0.993], ["H", "2i", 0.511, 0.0346, 0.119], ["H", "2i", 0.4586, 0.7786, 0.7522], ["O", "2i", 0.3243, 0.0534, 0.2186], ["O", "2i", 0.5022, 0.9141, 0.2999], ["N", "2i", 0.2955, 0.4068, 0.3628], ["S", "2i", 0.3557, 0.4029, 0.6239]], "relaxed_in": "r²SCAN+rVV10", "starting_structure": "a measured one from the Crystallography Open Database"}, "values": {"band_gap_eV": 2.74, "gap_type": "indirect", "valence_top_at": "zone-boundary point k = (0, 0.5, 0)", "conduction_bottom_at": "zone-boundary point k = (0.5, −0.5, 0)", "least_direct_gap_eV": 2.87, "least_direct_gap_at": "zone-boundary point k = (0.5, 0, 0)", "band_gap_with_spin_orbit_eV": 2.74}, "ground_state": {"method": "r²SCAN+rVV10", "program": "dft", "energy_above_hull_meV_per_atom": 149, "band_gap_eV": 2.15, "magnetic_order": "none"}, "notes_on_the_results": {"notes": ["Spin–orbit coupling doesn't change the gap in r²SCAN on this structure, and so is taken not to change HSE06's.", "The remaining notes are on the crystal's structure and ground state.", "Its volume ends 8% smaller than in the measured structure from which it began. The calculation leaves out thermal and zero-point expansion."]}, "run_times": {"this_property": ["HSE06 single point with band energies (76 atoms, 18 k-points, bands at 6 k-points): 41 s on 32 vCPUs (Intel Xeon).", "r²SCAN single point, 2 runs (76 atoms): 7 s (18 k-points) and 35 s (80 k-points) on 16 vCPUs (AMD EPYC).", "r²SCAN single point with band energies, 2 runs (76 atoms, 18 k-points): 16 s (bands at 51 k-points) and 21 s (bands at 77 k-points) on 16 vCPUs (AMD EPYC).", "r²SCAN+SOC single point with band energies (76 atoms, 18 k-points, with a search for the band edges over many further k-points): 24 s on 16 vCPUs (AMD EPYC).", "Together these used 49 vCPU-minutes.", "Of these, the runs added for a study of the band edges with spin–orbit coupling (methods run: r²SCAN, r²SCAN+SOC) used 27 vCPU-minutes.", "A calculation may also rest on runs that weren't added for it."]}}